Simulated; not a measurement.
{"formula": "Sr2AlGeAs", "space_group": "P2_1/m", "property": "dielectric response", "method": {"name": "r²SCAN perturbation theory for the field, and r²SCAN+rVV10 finite displacements for the vibrations, at 0 K", "program": "dft", "known_error": "In our tests against measurements, in r²SCAN, electronic permittivities of main-group and closed-shell compounds were typically 4% too high (65 crystals), and static ones from 20 to 40 were 16% off (20, mostly measured at room temperature)."}, "notes": ["In our tests on crystals that have gaps under 1.5 eV and no Pb or Bi, the electronic permittivity was up to 40% off.", "The indices and the reflectance, at normal incidence, hold well below the gap and above the vibrations, and the polarisability is by Clausius and Mossotti's relation. A single permittivity is a mean over directions, and the single index and the reflectance follow from the mean electronic permittivity. The principal indices are listed lowest first, and the birefringence is their spread.", "Tensors have x along a and y in the plane of a and b, and a Born tensor is that of the atom at its site's listed position, with a row for each direction of the field. An element's sites are numbered in the structure's order.", "The listed frequencies are harmonic, at Γ and transverse, with each degenerate set given once. Stability away from Γ wasn't calculated."], "caution": "Some of these results are doubtful; see the notes after them.", "values": {"static_permittivity": 20.1, "electronic_permittivity": 12.2, "ionic_permittivity": 7.89, "refractive_index": 3.5, "principal_refractive_indices": [3.112, 3.395, 3.94], "birefringence": 0.827, "reflectance_below_the_gap": 0.309, "electronic_polarisability_Å3_per_formula_unit": 27.6, "static_permittivity_tensor": [[19.8, 0, 1.3], [0, 22.5, 0], [1.3, 0, 18.1]], "electronic_permittivity_tensor": [[11.0, 0, 0.8], [0, 15.5, 0], [0.8, 0, 10.3]], "born_charges_e": [{"site": "Sr1", "mean": 2.2, "tensor": [[2.17, 0, 0.07], [0, 2.1, 0], [-0.05, 0, 2.32]]}, {"site": "Sr2", "mean": 2.5, "tensor": [[2.54, 0, -0.05], [0, 2.04, 0], [0.14, 0, 2.92]]}, {"site": "Al", "mean": 1.8, "tensor": [[1.55, 0, 0.53], [0, 3.55, 0], [0.55, 0, 0.31]]}, {"site": "Ge", "mean": -3.24, "tensor": [[-2.29, 0, -0.01], [0, -4.93, 0], [-0.05, 0, -2.49]]}, {"site": "As", "mean": -3.26, "tensor": [[-3.96, 0, -0.54], [0, -2.76, 0], [-0.6, 0, -3.06]]}], "infrared_active_frequencies_cm-1": [71, 91, 94, 101, 114, 152, 158, 165, 187, 196, 276, 401], "permittivity_that_each_adds": [1.33, 0.39, 1.62, 0.0, 1.17, 0.17, 0.74, 0.91, 0.15, 0.04, 1.18, 0.18], "other_optical_frequencies_cm-1": [55, 58, 65, 73, 81, 103, 104, 112, 139, 162, 168, 186, 207, 278, 405], "highest_polar_longitudinal_frequency_cm-1": 411}, "structure": {"cell": {"a": 7.631, "b": 4.271, "c": 9.416, "beta": 107.11}, "sites": [["Sr", "2e", 0.1755, 0.25, 0.4042], ["Sr", "2e", 0.2329, 0.25, 0.9604], ["Al", "2e", 0.5024, 0.25, 0.7288], ["Ge", "2e", 0.6838, 0.25, 0.3039], ["As", "2e", 0.8252, 0.25, 0.8242]], "relaxed_in": "r²SCAN+rVV10", "starting_structure": "a calculated one from the Alexandria database"}, "ground_state": {"method": "r²SCAN+rVV10", "program": "dft", "energy_above_hull_meV_per_atom": 81, "magnetic_order": "none"}, "notes_on_the_results": {"notes": ["The least direct gap is only 0.78 eV in r²SCAN+rVV10, whose gaps are usually too narrow, so the electronic permittivity and the figures that grow with it may be too large. In our tests r²SCAN's ε∞ was 7% above measurement in GaAs, but 29% in Cu₂O, whose band edge has d states.", "Of the 7.89 that the ions add to the mean permittivity, 1.62 comes from the vibration at 94 cm⁻¹ (kinetic energy 65% Ge and 29% Sr), 1.33 from that at 71 cm⁻¹ (81% Sr and 13% Ge) and 1.18 from that at 276 cm⁻¹ (73% Al and 27% Ge). The polar vibrations' mean frequency, weighted by what each adds and taken over inverse squares, is 108 cm⁻¹.", "The lowest optical vibration's kinetic energy is 60% Sr and 32% As, and the highest one's 83% Al and 14% As.", "The structure's symmetry forbids piezoelectricity.", "The remaining notes are on the crystal's structure and ground state.", "In r²SCAN+rVV10, a gap as narrow as this crystal's is often half the real one, or less."]}, "run_times": {"this_property": ["r²SCAN+rVV10 finite-difference Γ-point phonons with their ground state (10 atoms, 140 k-points): 4.8 min on 16 vCPUs (Intel Xeon).", "r²SCAN DFPT permittivity and Born charges with their ground state (10 atoms, 140 k-points, 400-point k-mesh for the density and further k-points of its own for the field's response): 6.3 min on 16 vCPUs (Intel Xeon).", "Together these used 3.0 vCPU-hours."]}}